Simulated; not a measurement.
{"formula": "Cu6Zn3Sn3Se4S8", "space_group": "Cm", "property": "point defect", "of": {"defect": "Se vacancy", "site": ["Se", "2a", 0.5495, 0, 0.0791]}, "method": {"name": "HSE06 supercell at one k-point, with the atoms held where r²SCAN left them after a search in PBEsol, and corrected for its size", "program": "VASP 6.6.1, with our DFT code for the band gap and the permittivities, and pydefect 0.10.1 for the correction", "known_error": "Seven anion vacancies' levels were 0.5 eV from measured ones on average."}, "notes": ["VASP then ran HSE06 on one of the defect's structures and on the perfect cell, with the atoms held. Those are the states that were stable in r²SCAN or might become so, and the hybrid hasn't tested any other charge. The valence-band top is the perfect cell's highest level, moved by r²SCAN's step from its k-point to the true top, and the gap of 0.9 eV is HSE06's by our DFT code. These values leave out spin–orbit coupling, which hardly changes the ground state's gap.", "The remaining notes are on the crystal's structure and ground state.", "r²SCAN puts Cu's and Ag's filled d levels too high, so such a compound's gap is typically 0.6 to 1.1 eV too narrow, and can close."], "caution": "Some of these results are doubtful; see the notes after them.", "structure": {"cell": {"a": 7.799, "b": 7.742, "c": 17.033, "beta": 103.3}, "sites": [["Cu", "4b", 0, 0.2345, 0], ["Cu", "4b", 0.1628, 0.2498, 0.3289], ["Cu", "4b", 0.3354, 0.2361, 0.6698], ["Zn", "2a", 0.1785, 0, 0.8422], ["Zn", "2a", 0.507, 0, 0.5133], ["Zn", "2a", 0.8412, 0, 0.1723], ["Sn", "2a", 0.0023, 0, 0.5086], ["Sn", "2a", 0.3323, 0, 0.1702], ["Sn", "2a", 0.6662, 0, 0.8401], ["Se", "2a", 0.2189, 0, 0.4168], ["Se", "2a", 0.5495, 0, 0.0791], ["Se", "2a", 0.695, 0, 0.4161], ["Se", "2a", 0.8852, 0, 0.7499], ["S", "2a", 0.0335, 0, 0.084], ["S", "2a", 0.3686, 0, 0.7529], ["S", "4b", 0.0493, 0.2551, 0.5973], ["S", "4b", 0.2141, 0.2437, 0.9275], ["S", "4b", 0.3772, 0.2565, 0.2578]], "relaxed_in": "r²SCAN", "starting_structure": "a calculated one from the Materials Project"}, "values": {"host_band_gap_eV": 0.93, "stable_charges": [0], "further_charges_may_be_stable": true, "transition_levels": []}, "ground_state": {"method": "r²SCAN", "program": "our DFT code", "energy_above_hull_meV_per_atom": 18, "magnetic_order": "none"}, "notes_on_the_results": {"notes": ["Charges from +2 to 0 were calculated, in a supercell of 96 atoms whose images lie 11.0 Å apart. There, at one mean-value k-point, away from Γ, VASP relaxed eight defect structures with PBEsol, and then, with r²SCAN, the best at each charge that the defect held. A relaxation stops, often at its first step in the second functional, once it is predicted to gain under 4 meV more in the first or 8 meV in the second, and that gain is counted. One that runs out of steps may have up to 50 meV left. The size correction (after Kumagai and Oba) uses a static permittivity of 10.9 to 12.0 by axis, from our DFT code's perturbation theory with r²SCAN. That functional gives this crystal a direct gap of only 0.19 eV, so the permittivity is a rough one, from a coarse k-mesh that avoids the points of high symmetry. Of three sites it is on the one that is lowest at a charge of +2, by 0.04 and 0.05 eV in PBEsol. Its other charges were started only there, and on another site its levels may differ. Of the four sites that Se has, only three were calculated.", "The defect is neutral at every Fermi level, with no level found in the gap. No positive state was found to be stable in the gap. No negative state was found to be stable in the gap.", "Counting from the valence-band top, the study from r²SCAN's energies, in the same gap, has no level in the gap.", "At a charge of 0, its 2 nearest Cu (at first 2.44 Å away) move about 0.4 Å outwards, its nearest Zn (at first 2.46 Å away) moves about 0.45 Å outwards, and its nearest Sn (at first 2.55 Å away) moves about 0.6 Å inwards.", "No run was made at a negative charge, since the search stops where PBEsol shows no level of the defect's own for more electrons, so such a state isn't ruled out.", "The remaining notes are on the crystal's structure and ground state.", "The ground state's band edges weren't searched for again with spin–orbit coupling, so its gap with that may be too wide."]}, "run_times": {"this_property": ["Our DFT code, r²SCAN single point (24 atoms, 24 k-points): 33 s on 4 vCPUs (AMD EPYC).", "Our DFT code, HSE06 single point with band energies, 2 runs (24 atoms, 48 k-points): 6.8 min (bands at 1 k-point) and 8.6 min (bands at 5 k-points) on 32 vCPUs (AMD EPYC).", "Our DFT code, HSE06 single point (24 atoms, 48 k-points): 6.0 min on 32 vCPUs (AMD EPYC).", "Our DFT code, r²SCAN single point with band energies (24 atoms, 48 k-points, bands at 4 k-points): 16 s on 16 vCPUs (AMD EPYC).", "Our DFT code, r²SCAN DFPT permittivity and Born charges with their ground state (24 atoms, 18 k-points): 13 min on 16 vCPUs (AMD EPYC).", "Our DFT code, r²SCAN DFPT Γ-point phonons with their ground state (24 atoms, 18 k-points): 2.9 h on 16 vCPUs (AMD EPYC).", "pydefect, finite-size charge corrections, 5 runs: 2 to 3 s each on 4 vCPUs (AMD EPYC), summing to 12 s.", "Its runs, timed or not, include those on the perfect crystal, and the semilocal search for the defect's structures."]}}